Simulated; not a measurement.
{"film": "NiSi", "face": "NiSi(111)", "precursor": "NiCp2", "co_reactants": ["SiH3CH3"], "abbreviations": {"CpH": "cyclopentadiene, C5H6", "Cp": "cyclopentadienyl, C5H5"}, "about": "A calculated cycle of thermal atomic layer deposition (ALD), in growth on one face of the film itself, so it says nothing of nucleation on another material. Its values are calculated, and use a measurement only where they say so. The precursor and the process may never have been tried, and volatility wasn't calculated. * marks an adsorbed species, (g) a gas and (s) a solid. Formulas show which atoms are joined, and no multiple bonds.", "caveat": "In rev-vdW-DF2's tests of this slab with Cl, CO and an adatom, a finer k-mesh than the energies' moved an energy of adsorption by up to 0.01 eV (0.8%), a wider cell (where the site was the same) by 0.009 eV (0.7%), and more held layers by 0.03 eV (2.3%), where the percentages are of those energies' mean size.", "series": ["Thermal ALD on NiSi(111) with SiH3CH3, in which the metal's precursor changes", "Thermal ALD on NiSi(111) from NiCp2, in which the co-reactant changes", "Thermal ALD from NiCp2 and SiH3CH3, in which the film or its face changes"], "conditions": "NiCp2 at 10 Pa for 2 s, then SiH3CH3 at 100 Pa for 10 s, each followed by 5 s in vacuum.", "method": {"slab": "The slab was cut from the crystal at rev-vdW-DF2's lattice (a = 5.156, b = 3.364, c = 5.600 Å), and is 8.2 Å thick, with its lowest 57% of atoms held and Ni and Si outermost. In rev-vdW-DF2 it had the lowest surface energy, by only 1 to 3%, of 39 endings of 9 low-index faces that aren't polar, each in its smallest cell, at chemical potentials midway between those of the film's equilibria with its two neighbouring solids.", "dft": "Plane-wave PAW DFT in our DFT code. Each adsorbed fragment and each step was calculated alone on a slab about 11 to 14 Å wide. Learned potentials proposed poses and paths, and rev-vdW-DF2 gave the structures and the adsorbates' harmonic vibrations. r²SCAN+rVV10, optB88-vdW and RPBE are single points on those. optB88-vdW is close kin to rev-vdW-DF2, so their agreement shows little. RPBE has no dispersion, and can leave a molecule unbound on those structures, which acts as a false barrier to its landing, so its kinetics means little for bulky precursors.", "network": "The steps were listed by rule: the loss of each ligand, the scissions of small fragments, chosen transfers of H and of ligands, and the ways to volatile products. A step outside that list may be faster. A metal complex or silane that any of our cycles doses is taken only in the pose in which it lands, even where a step makes it on the face. Some have a form that is lower by 0.2 to about 2 eV, so such a step can be far too slow. A larger ligand breaks down only by the one or two routes that a rough search with the learned potential PET-MAD found easiest, and takes H in one order. That choice matters: for one Ru precursor, adding other cycles' carbon fragments cut the growth 7 to 600 times, and the precursor's own deposition thousands of times.", "rates": "Harmonic transition-state theory, on the adsorbates' own modes less a saddle's lowest, with those under 50 cm⁻¹ raised to that, and ideal gases with their full entropy. There's no tunnelling, and equivalent paths count once. Diffusion and a molecule's landing in its adsorbed state are assumed to have no barrier. An atom joins or leaves a solid, with no barrier, as a bare adatom. On a flat face a lone one usually lies well above the solid, so the last ligand may leave more easily at a real step or island. A metal atom can also do so with one of the face's O, as at a kink, and in a further run with one halogen. Either can give etching, which may or may not be real. Where DFT's layers of a compound film's own elements, or of Al or Zn, gather into islands, atoms also pass straight between those and the solids, which can speed etching as well as growth, though a step's values are a lone adatom's. Other atoms first have to leave theirs.", "simulation": "Our own mean-field rate equations, with 15 sites a nm² and nothing fitted to measurements, ran from the clean face for up to 100 cycles. Residues can go on building up for thousands, so even a growth that isn't marked as still changing may later fall, or stop. By-products never return, one with a metal, Si or B but no C or H leaves no faster than its vapour pressure in that functional allows (where it isn't also a reactant, and the calculated solids and 100 Pa of O2 can make it up; RPBE's is often many powers of ten above the others', and can give false etching), and the face keeps its structure. In a cycle, residues stay on top and block the face, and a solid that their chemical potentials favour is only noted. The precursor was also run by itself, on the steps that all its cycles on this face share, and once more with its metal's carbides, nitrides, oxides and phosphides free to grow and one atomic layer of the film within reach. Any carbon of its own can also become graphite, with no barrier, in a third such run, and in no other. In those three its own O, and its N except on a nitride, are crowded as its other fragments are. No other solid has a surface of its own, so the model can miss the growth of an oxide that ends a real window. The cycles ended sooner only where they repeated exactly, or were very slow to integrate. Any others are marked as still changing if their deposit varied by over 5% plus 0.005 atoms a nm² in the last 30, unless they swing. A swing's mean can depend on the time steps. The metal and each calculated compound of the film's two elements can grow, with no barrier to nucleation or to mixing, though a bare metal atom reaches a compound only through its pure solid, and one atomic layer of the earlier film can react in each cycle, or in the whole of a reactant's run by itself. Many windows rest on that depth. Si or B that nothing takes up stays adsorbed, so its dose limits itself by assumption. Bare foreign adatoms that are under 1e-20 a site name no solid, unless the face also holds islands of them, or bare carbon chains.", "crowding": "A fragment's binding weakens as in DFT's layers of it, or of one with the same two or more atoms other than H, and steeply beyond the densest, which a small cell can make too sharp for a large ligand. Any other, and NH3, is raised by the layer's spreading pressure times its van der Waals footprint, and if it's volatile by at most its binding. Any attraction in DFT's layers is left out, unless single atoms gather into islands. A gas with a calculated vapour pressure counts as volatile above 1e-4 Pa, a sharp switch that can itself start or stop the growth. Only this cycle's own layers lend their curves, so another cycle on this face may crowd the same fragment differently. A molecule that may lie on top of the layer takes almost no room, so one that evaporates slowly can pile up past a layer. A metal complex's saddle is raised as its reactants are, and any other by the mean of its two sides. There are no hydrogen bonds between unlike species, so NH3 and H2O are hindered too much. In 5678 of our rev-vdW-DF2 calculations of a fragment or a saddle in a layer of another, made after this rule was chosen, the mean rise was 0.52 eV, and 0.80 eV by this rule, whose mean error was 0.50 eV (77% of the rises' mean size). 40% of those layers were of O, CO, Cl or F, and 75% on pure metals. A full layer can jam, since a step's products need their whole size in it, which can give a false lack of growth. Growth can be very sensitive to those sizes: making one residue 7% smaller cut one cycle's a hundredfold, and giving fragments that differ only in H their own sizes, in place of one, moved some onsets by over 200 K, in several functionals alike. The model also assumes that H crowds only H, that bare metal atoms crowd only each other, that a co-reactant's own O, N, halogen, Si, B, Al or Zn species crowd only each other (but for O beside a halide or oxide precursor), and that all the rest crowd each other. In DFT's layers those groups do crowd each other. The assumption stands in for a real layer's defects and for reactions on top of it, so the groups' amounts can add up to more than a real face holds. One further run has a single group. Where a layer was calculated in two cells, and its lone fragment binds more strongly in the wider one than in the narrower, that gain is left out, as is any smaller repulsion."}, "checks_against_measurements": ["This model missed our pass mark against published processes (70% of each outcome right, and temperatures within 50 K, better than guessing their median and 75% in order). So did an earlier version, whose cases guided its changes. It ran at its own doses, on flat faces, and is fitted to no case, but wasn't built blind to any. Growth counted, self-limited or not, at any temperature that the paper tried, unless one foreign solid stayed favoured. The figures are rev-vdW-DF2's. Its new cases are too few for a pass. Of 6 processes that grew the metal, it grew it in 3, but all of those are just old cases with one more dose. In 6 that grew an oxide or a nitride, it grew no metal, but nothing else either. For 7 precursors, its temperatures of decomposition were a mean 219 K from the published ones (42% of the absolute temperature; +162 K with its sign), or 120 K (23%; +40 K) if their carbon can become graphite, against 85 K for guessing their median. Many of the published ones are only upper bounds, and one is disputed. On the old cases, which are no test of the changes, it grew the metal in 19 of the 24 that did (RPBE in 4, and rev-vdW-DF2 in 2 if every adsorbate crowds every other), and wrongly in 3 of the 11 that didn't. It was off by 78 K (16%; +58 K) in 18 lowest reported temperatures of growth, against 47 K for guessing, and by 267 K (50%; +255 K) in 8 of decomposition, or 126 K (24%; +37 K) with graphite, against 86 K. Temperatures outside 50 to 650 °C count as those ends, and without graphite 9 of the 15 precursors didn't decompose below 650 °C. Most of the processes that grew the metal burn the ligands of Ru, Rh or Ir, and none confirms the model's growth from a chloride, or of a silicide or an aluminide.", "Against the tabulated enthalpies of 26 whole reactions of 12 precursors (halides, carbonyls and RuO₄), for each molecule of precursor, the mean absolute error was 1.57 eV (47% of the mean size) in rev-vdW-DF2, 1.59 (47%) in r²SCAN+rVV10, 1.94 (57%) in optB88-vdW and 1.76 (52%) in RPBE. Every one was too far uphill in every method, so the methods' spread doesn't show this error. VASP repeated three of them in all but RPBE, and was a further 0.05 to 0.36 eV uphill (2% to 13% of the error). In rev-vdW-DF2, 93 differences between them of over 0.3 eV (5.1 on average) were 15% off, and 95% had the right sign. So rev-vdW-DF2 missed our pass mark (0.5 eV and 15%). For 3 that burn two precursors' ligands, the mean absolute error was 5.53 eV (8.9% of the mean size) in rev-vdW-DF2, 4.46 (7.1%) in r²SCAN+rVV10, 5.67 (9.1%) in optB88-vdW and 4.88 (7.8%) in RPBE. So rev-vdW-DF2 missed our pass mark (the same).", "Against 15 barriers of small molecules on Ru, Rh, Ir and NiAl, derived from measurements (three are those of functionals that match molecular beams, one of them RPBE), the mean absolute error was 0.41 eV (46% of the mean size) in rev-vdW-DF2, 0.50 (55%) in r²SCAN+rVV10, 0.35 (39%) in optB88-vdW and 0.16 (18%) in RPBE. On average rev-vdW-DF2 put the 7 from the gas 0.56 eV (77%) too low, the 5 splittings on the surface 0.29 eV (31%) too low and the 3 recombinations 0.28 eV (22%) too high. In rev-vdW-DF2, 29 differences between them of over 0.2 eV (0.87 on average) were 58% off, and 86% had the right sign. So rev-vdW-DF2 missed our pass mark (0.2 eV and 25%, with differences under 50% off and 85% right in sign). RPBE met it. Trends between faces are barely tested. No measured case had a halogen, a precursor or a large ligand, or was on Mo or a silicide.", "Against 9 binding energies of H, O and small molecules on Ru, Rh and Ir, derived from measurements, the mean absolute error was 0.33 eV (29% of the mean size) in rev-vdW-DF2, 0.49 (43%) in r²SCAN+rVV10, 0.33 (29%) in optB88-vdW and 0.29 (25%) in RPBE. In rev-vdW-DF2, all of them were too strong. RPBE's error is mostly that of NH₃ and two alkanes, which it binds too weakly or not at all. In rev-vdW-DF2, 7 differences between them of over 0.2 eV (0.61 on average) were 25% off, and 100% had the right sign. So rev-vdW-DF2 missed our pass mark (0.2 eV and 25%, with differences under 50% off and 85% right in sign). Trends between faces are barely tested. No measured case had a halogen, a precursor or a large ligand, or was on Mo or a compound."], "this_network": {"fragments": 51, "steps": {"with a saddle": 70, "with no saddle on their lowest proposed path": 1}, "layers": 12}, "how_steps_are_given": "Each functional's list is the reaction energy and the barrier (electronic, in eV), and log10 of the rate constant per second at 200, 300 and 400 °C. All are for the bare face, and count from reactants that lie apart, so crowding changes them. A rate is the constant times each reactant's coverage, and a landing's is for one site at its dose's pressure. The bonds and the prefactor are rev-vdW-DF2's, and the prefactor goes with the electronic barrier at 300 °C. The lists of fastest steps rank only scissions, chosen transfers and desorption, and not additions or most other reverse steps, which may be faster.", "cycle": {"simulation": "rev-vdW-DF2's at 400 °C", "outcome": "no growth of NiSi, with solid C favoured", "route": "A closed route for one unit of film, which doesn't run at any useful rate. It's pieced together from the commonest steps in any of that simulation's cycles, with a preference for taking up a co-reactant and for ordinary by-products. It builds more of a large ligand than it takes up, by running that ligand's breakdown backwards. That is unlikely to be real, as the listed steps can make few other large molecules.", "net": {"reaction": "NiCp2(g) + SiH3CH3(g) → NiSi(s) + 11/5 CpH(g) + 7/5 H2(g)", "electronic energy, and free energy at 200, 300 and 400 °C with each gas at 1 bar, in eV": {"rev-vdW-DF2": [-1.17, -2.1, -2.28, -2.45], "r²SCAN+rVV10": [-0.59, -1.52, -1.7, -1.88], "optB88-vdW": [-1.0, -1.93, -2.11, -2.29], "RPBE": [-0.91, -1.84, -2.02, -2.2]}, "agreement": "The functionals agree on the sign at 300 °C, where they differ by up to 0.58 eV, or 29% of its mean size.", "by_other_methods": {"about": "Enthalpy at 298 K, partly from measurement. The gases and the solid's free atoms are in each method, in Gaussians, with rev-vdW-DF2's vibrations. The atoms condense by their elements' measured enthalpies of sublimation (CRC Handbook, 2000), and a compound forms from its elements in rev-vdW-DF2. It has no spin–orbit coupling, whose lowering of a heavy atom would put deposition further downhill. No rate or simulation uses it. Against the tabulated enthalpies of 12 reductions of gaseous halides and oxides by H₂, the mean absolute error was 0.46 eV (20% of the mean size) in ωB97M-V, 0.55 (23%) in ωB97M(2) and 0.35 (15%) in CCSD(T). So ωB97M-V missed our pass mark (0.5 eV and 15%). On the 26 reactions by which the slabs' methods were checked, the mean absolute error was 0.72 eV (21% of the mean size) in ωB97M-V, 0.85 (25%) in ωB97M(2) and 0.32 (9.4%) in CCSD(T). On the 3 that burn ligands, the mean absolute error was 1.68 eV (2.7% of the mean size) in ωB97M-V, 1.68 (2.7%) in ωB97M(2) and 0.32 (2.1%) in CCSD(T) (on the 1 that gave a value). No scored case had Rh or Ir. The double hybrid ωB97M(2) can break down on Ni and Co complexes: it gives 4.0 eV for Ni(CO)4 → Ni + 4 CO, over twice CCSD(T)'s 1.9. No scored case had Co.", "enthalpy_at_25_°C_eV": {"CCSD(T)": -0.55, "ωB97M-V": -1.02, "ωB97M(2)": -0.11}}}, "doses": [{"dose": "NiCp2", "sum": "NiCp2(g) + 1/15 CHCHCH* + SiCH3* → NiSi(s) + 11/5 CpH(g) + 1/10 C2*", "steps": [{"step": "NiCp2(g) → NiCp2*", "rev-vdW-DF2": [-1.91, 0.0, 3.8, 3.7, 3.7], "r²SCAN+rVV10": [-1.77, 0.0, 3.8, 3.7, 3.7], "optB88-vdW": [-1.91, 0.0, 3.8, 3.7, 3.7], "RPBE": [-0.67, 0.0, 3.8, 3.3, 2.6]}, {"step": "NiCp2* → Ni(Cp)* + (Cp)*", "rev-vdW-DF2": [-2.66, 1.35, -0.8, 1.7, 3.4], "r²SCAN+rVV10": [-2.93, 1.48, -2.2, 0.5, 2.4], "optB88-vdW": [-2.57, 1.35, -0.7, 1.7, 3.4], "RPBE": [-1.98, 1.57, -3.1, -0.3, 1.7], "bonds_at_the_saddle": "Ni–C 2.01 Å", "log10_prefactor": 13.5}, {"step": "Ni(Cp)* → Ni* + (Cp)*", "rev-vdW-DF2": [-0.29, 1.06, 1.6, 3.6, 4.9], "r²SCAN+rVV10": [-0.38, 1.1, 1.3, 3.3, 4.7], "optB88-vdW": [-0.23, 1.04, 1.9, 3.8, 5.2], "RPBE": [-0.02, 1.24, -0.3, 2.0, 3.6], "bonds_at_the_saddle": "Ni–C 2.95 Å", "log10_prefactor": 12.9}, {"step": "SiCH3* → CH3* + Si*", "rev-vdW-DF2": [-0.27, 1.18, 0.0, 2.1, 3.6], "r²SCAN+rVV10": [-0.33, 1.14, 0.4, 2.5, 3.9], "optB88-vdW": [-0.27, 1.29, -1.2, 1.2, 2.8], "RPBE": [-0.22, 1.28, -1.1, 1.2, 2.9], "bonds_at_the_saddle": "C–Si 2.24 Å", "log10_prefactor": 12.5}, {"step": "CH3* → CH2* + H*", "rev-vdW-DF2": [0.17, 1.48, -2.2, 0.3, 2.1], "r²SCAN+rVV10": [0.06, 1.51, -2.5, 0.0, 1.9], "optB88-vdW": [0.18, 1.56, -3.1, -0.4, 1.5], "RPBE": [0.32, 1.59, -3.3, -0.6, 1.3], "bonds_at_the_saddle": "C–H 1.87 Å", "log10_prefactor": 13.3}, {"step": "CH2* → CH* + H*", "rev-vdW-DF2": [0.02, 1.29, 1.1, 3.2, 4.7], "r²SCAN+rVV10": [-0.02, 1.37, 0.2, 2.5, 4.1], "optB88-vdW": [0.04, 1.3, 0.9, 3.1, 4.7], "RPBE": [0.05, 0.8, 3.0, 4.6], "bonds_at_the_saddle": "C–H 1.76 Å", "log10_prefactor": 14.6}, {"step": "CH* → C* + H*", "times": "1/5", "rev-vdW-DF2": [0.42, 1.76, -4.0, -1.0, 1.2], "r²SCAN+rVV10": [0.24, 1.87, -5.2, -1.9, 0.4], "optB88-vdW": [0.39, 1.78, -4.2, -1.2, 1.0], "RPBE": [0.43, 1.78, -4.2, -1.2, 1.0], "bonds_at_the_saddle": "C–H 1.73 Å", "log10_prefactor": 14.5}, {"step": "2 CH* → C2H2*", "times": "1/3", "rev-vdW-DF2": [-0.19, 1.48, -3.1, -0.3, 1.6], "r²SCAN+rVV10": [-0.15, 1.59, -4.2, -1.2, 0.9], "optB88-vdW": [-0.2, 1.5, -3.3, -0.5, 1.5], "RPBE": [-0.3, 1.45, -2.7, 0.0, 1.9], "bonds_at_the_saddle": "C–C 2.11 Å", "log10_prefactor": 12.7}, {"step": "C2H2* + CH* → CHCHCH*", "times": "2/15", "rev-vdW-DF2": [-0.18, 1.42, -2.1, 0.5, 2.4], "r²SCAN+rVV10": [-0.06, 1.54, -3.4, -0.5, 1.5], "optB88-vdW": [-0.27, 1.4, -1.9, 0.7, 2.5], "RPBE": [-0.25, 1.53, -3.2, -0.4, 1.6], "bonds_at_the_saddle": "C–C 2.24 Å", "log10_prefactor": 13.0}, {"step": "CHCHCH* + C2H2* → CHCHCHCHCH*", "times": "1/5", "rev-vdW-DF2": [0.59, 1.48, -2.8, -0.1, 1.8], "r²SCAN+rVV10": [0.75, 1.67, -4.8, -1.7, 0.4], "optB88-vdW": [0.62, 1.49, -2.9, -0.2, 1.8], "RPBE": [0.76, 1.67, -4.8, -1.7, 0.4], "bonds_at_the_saddle": "C–C 2.11 Å", "log10_prefactor": 12.9}, {"step": "CHCHCHCHCH* → (Cp)*", "times": "1/5", "rev-vdW-DF2": [-0.45, 1.17, 0.9, 3.0, 4.5], "r²SCAN+rVV10": [-0.36, 1.28, -0.3, 2.0, 3.7], "optB88-vdW": [-0.39, 1.25, 0.0, 2.3, 3.9], "RPBE": [-0.47, 1.2, 0.5, 2.7, 4.3], "bonds_at_the_saddle": "C–C 2.28 Å", "log10_prefactor": 13.3}, {"step": "(Cp)* + H* → CpH*", "times": "11/5", "rev-vdW-DF2": [0.35, 1.22, 0.4, 2.6, 4.1], "r²SCAN+rVV10": [0.45, 1.38, -1.3, 1.2, 3.0], "optB88-vdW": [0.37, 1.24, 0.2, 2.4, 4.0], "RPBE": [0.32, 1.19, 0.7, 2.9, 4.4], "bonds_at_the_saddle": "C–H 1.46 Å", "log10_prefactor": 13.3}, {"step": "CpH* → CpH(g)", "times": "11/5", "rev-vdW-DF2": [1.98, 1.98, -1.5, 2.1, 4.6], "r²SCAN+rVV10": [2.3, 2.3, -4.9, -0.7, 2.2], "optB88-vdW": [1.89, 1.89, -0.5, 2.9, 5.2], "RPBE": [0.78, 0.78, 11.3, 12.7, 13.1], "log10_prefactor": 19.5}, {"step": "2 C* → C2*", "times": "1/10", "rev-vdW-DF2": [-0.35, 1.61, -3.7, -0.7, 1.4], "r²SCAN+rVV10": [-0.06, 2.07, -8.6, -4.7, -2.0], "optB88-vdW": [-0.35, 1.57, -3.2, -0.3, 1.7], "RPBE": [-0.31, 1.67, -4.3, -1.2, 0.9], "bonds_at_the_saddle": "C–C 2.45 Å", "log10_prefactor": 13.5}, {"step": "Ni* → Ni(s)", "reaction_energy_eV": {"rev-vdW-DF2": 0.51, "r²SCAN+rVV10": 0.51, "optB88-vdW": 0.49, "RPBE": 0.59}}, {"step": "Ni(s) + Si* → NiSi(s)", "reaction_energy_eV": {"rev-vdW-DF2": -0.52, "r²SCAN+rVV10": -0.36, "optB88-vdW": -0.51, "RPBE": -0.45}}]}, {"dose": "SiH3CH3", "sum": "SiH3CH3(g) + 1/10 C2* → 1/15 CHCHCH* + SiCH3* + 7/5 H2(g)", "steps": [{"step": "SiH3CH3(g) → SiH3CH3*", "rev-vdW-DF2": [-0.38, 0.0, 5.1, 5.0, 5.0], "r²SCAN+rVV10": [-0.42, 0.0, 5.1, 5.0, 5.0], "optB88-vdW": [-0.42, 0.0, 5.1, 5.0, 5.0], "RPBE": [0.15, 0.15, 1.3, 1.8, 2.2]}, {"step": "SiH3CH3* → SiH2CH3* + H*", "rev-vdW-DF2": [-1.2, 0.18, 9.9, 10.2, 10.4], "r²SCAN+rVV10": [-1.39, 0.12, 10.5, 10.7, 10.9], "optB88-vdW": [-1.19, 0.28, 8.8, 9.3, 9.6], "RPBE": [-1.16, 0.33, 8.3, 8.9, 9.3], "bonds_at_the_saddle": "Si–H 1.78 Å", "log10_prefactor": 11.8}, {"step": "SiH2CH3* → SiHCH3* + H*", "rev-vdW-DF2": [-0.46, 0.4, 8.7, 9.4, 9.9], "r²SCAN+rVV10": [-0.58, 0.31, 9.7, 10.2, 10.6], "optB88-vdW": [-0.41, 0.54, 7.3, 8.2, 8.9], "RPBE": [-0.43, 0.47, 8.0, 8.8, 9.4], "bonds_at_the_saddle": "Si–H 2.17 Å", "log10_prefactor": 12.9}, {"step": "SiHCH3* → SiCH3* + H*", "rev-vdW-DF2": [-0.91, 0.32, 9.9, 10.4, 10.8], "r²SCAN+rVV10": [-1.14, 0.23, 10.7, 11.1, 11.4], "optB88-vdW": [-0.8, 0.47, 8.2, 9.1, 9.6], "RPBE": [-0.86, 0.33, 9.7, 10.3, 10.7], "bonds_at_the_saddle": "Si–H 1.85 Å", "log10_prefactor": 13.2}, {"step": "C2* + H* → CHC*", "times": "1/15", "rev-vdW-DF2": [0.03, 1.0, 3.3, 5.1, 6.3], "r²SCAN+rVV10": [0.16, 1.08, 2.5, 4.4, 5.8], "optB88-vdW": [0.06, 1.07, 2.5, 4.5, 5.8], "RPBE": [-0.04, 1.09, 2.3, 4.3, 5.7], "bonds_at_the_saddle": "C–H 1.85 Å", "log10_prefactor": 13.9}, {"step": "CHC* + H* → C2H2*", "times": "1/15", "rev-vdW-DF2": [-0.7, 1.15, 1.6, 3.6, 5.1], "r²SCAN+rVV10": [-0.73, 1.25, 0.6, 2.8, 4.4], "optB88-vdW": [-0.7, 1.21, 1.0, 3.2, 4.7], "RPBE": [-0.82, 1.25, 0.6, 2.8, 4.3], "bonds_at_the_saddle": "C–H 1.88 Å", "log10_prefactor": 13.8}, {"step": "C2* → 2 C*", "times": "0.03333", "rev-vdW-DF2": [0.35, 1.96, -7.2, -3.6, -1.1], "r²SCAN+rVV10": [0.06, 2.13, -9.0, -5.1, -2.3], "optB88-vdW": [0.35, 1.92, -6.8, -3.3, -0.8], "RPBE": [0.31, 1.99, -7.5, -3.8, -1.3], "bonds_at_the_saddle": "C–C 2.45 Å", "log10_prefactor": 13.6}, {"step": "C* + H* → CH*", "times": "1/15", "rev-vdW-DF2": [-0.42, 1.34, -0.3, 2.1, 3.8], "r²SCAN+rVV10": [-0.24, 1.63, -3.3, -0.4, 1.7], "optB88-vdW": [-0.39, 1.38, -0.7, 1.8, 3.5], "RPBE": [-0.43, 1.34, -0.3, 2.1, 3.8], "bonds_at_the_saddle": "C–H 1.73 Å", "log10_prefactor": 13.9}, {"step": "C2H2* + CH* → CHCHCH*", "times": "1/15", "values": "as above"}, {"step": "2 H* → H2*", "times": "7/5", "rev-vdW-DF2": [1.15, 1.33, -0.4, 2.0, 3.7], "r²SCAN+rVV10": [1.43, 1.52, -2.3, 0.4, 2.3], "optB88-vdW": [1.15, 1.39, -1.0, 1.5, 3.2], "RPBE": [1.08, 1.35, -0.6, 1.8, 3.5], "bonds_at_the_saddle": "H–H 0.88 Å", "log10_prefactor": 13.7}, {"step": "H2* → H2(g)", "times": "7/5", "rev-vdW-DF2": [0.07, 0.07, 10.9, 10.9, 10.8], "r²SCAN+rVV10": [0.06, 0.06, 11.0, 11.0, 10.9], "optB88-vdW": [0.08, 0.08, 10.7, 10.7, 10.7], "RPBE": [-0.02, 0.0, 11.8, 11.6, 11.4], "log10_prefactor": 11.5}]}]}, "competing_reactions": {"fastest_steps_of_each_reactant_and_ligand": {"NiCp2*": [{"step": "NiCp2* → Ni(cyclo[CCHCHCHCH])(Cp)* + H*", "rev-vdW-DF2": [-1.8, 0.97, 4.0, 5.6, 6.7], "r²SCAN+rVV10": [-1.97, 0.92, 4.6, 6.1, 7.1], "optB88-vdW": [-1.86, 0.99, 3.8, 5.4, 6.6], "RPBE": [-1.19, 1.13, 2.3, 4.2, 5.5], "bonds_at_the_saddle": "C–H 1.59 Å", "log10_prefactor": 14.1}, {"step": "NiCp2* → NiCp2(g)", "rev-vdW-DF2": [1.91, 1.91, -0.8, 2.6, 5.0], "r²SCAN+rVV10": [1.77, 1.77, 0.7, 3.8, 6.0], "optB88-vdW": [1.91, 1.91, -0.8, 2.6, 5.0], "RPBE": [0.67, 0.67, 12.4, 13.1, 13.1], "log10_prefactor": 19.4}, {"step": "NiCp2* → Ni(Cp)* + (Cp)*", "values": "as above"}], "SiH3CH3*": [{"step": "SiH3CH3* → SiH3CH3(g)", "rev-vdW-DF2": [0.38, 0.38, 11.1, 11.7, 12.0], "r²SCAN+rVV10": [0.42, 0.42, 10.7, 11.3, 11.7], "optB88-vdW": [0.42, 0.42, 10.7, 11.3, 11.8], "RPBE": [-0.15, 0.0, 13.0, 13.1, 13.1], "log10_prefactor": 15.0}, {"step": "SiH3CH3* → SiH2CH3* + H*", "values": "as above"}, {"step": "SiH3CH3* → SiH3* + CH3*", "rev-vdW-DF2": [-1.2, -2.2, 0.2, 1.9], "r²SCAN+rVV10": [-1.39, 1.28, -1.9, 0.5, 2.1], "optB88-vdW": [-1.2, 1.41, -3.3, -0.7, 1.1], "RPBE": [-1.14, 1.51, -4.4, -1.6, 0.3], "bonds_at_the_saddle": "C–Si 2.21 Å", "log10_prefactor": 11.7}], "(Cp)*": [{"step": "(Cp)* → cyclo[CCHCHCHCH]* + H*", "rev-vdW-DF2": [0.35, 1.64, -2.6, 0.2, 2.2], "r²SCAN+rVV10": [0.31, 1.68, -3.1, -0.1, 1.9], "optB88-vdW": [0.28, 1.65, -2.8, 0.1, 2.1], "RPBE": [0.14, 1.78, -4.1, -1.0, 1.1], "bonds_at_the_saddle": "C–H 1.87 Å", "log10_prefactor": 14.6}, {"step": "(Cp)* → CHCHCHCHCH*", "rev-vdW-DF2": [0.45, 1.62, -3.4, -0.5, 1.6], "r²SCAN+rVV10": [0.36, 1.63, -3.6, -0.6, 1.5], "optB88-vdW": [0.39, 1.65, -3.7, -0.7, 1.4], "RPBE": [0.47, 1.68, -4.0, -1.0, 1.1], "bonds_at_the_saddle": "C–C 2.28 Å", "log10_prefactor": 13.8}]}, "the_precursor_alone": {"about": "One dose and purge of the precursor on the clean face at 400 °C, in rev-vdW-DF2's simulation.", "gases_given_off_less_taken_up_per_nm2": {"NiCp2(g)": -2.2, "H2(g)": 1.7, "CpH(g)": 1.7, "C2H2(g)": 0.086}, "left_on_each_nm2": {"cyclo[CCCHCHCH]*": 2.6, "Si*": 2.6, "Ni*": 1.4, "CHCHCH*": 0.075}, "one_of_its_routes": "NiCp2(g) → Ni* + CpH(g) + cyclo[CCCHCHCH]* + 1/2 H2(g)", "steps": [{"step": "NiCp2(g) → NiCp2*", "values": "as above"}, {"step": "NiCp2* → Ni(cyclo[CCHCHCHCH])(Cp)* + H*", "values": "as above"}, {"step": "Ni(cyclo[CCHCHCHCH])(Cp)* → Ni(Cp)* + cyclo[CCHCHCHCH]*", "rev-vdW-DF2": [-0.51, 0.06, 11.9, 12.0, 12.1], "r²SCAN+rVV10": [-0.65, 0.07, 11.8, 11.9, 12.0], "optB88-vdW": [-0.42, 0.02, 12.3, 12.4, 12.4], "RPBE": [-0.65, 0.0, 12.7, 12.6, 12.6], "bonds_at_the_saddle": "Ni–C 2.81 Å", "log10_prefactor": 12.5}, {"step": "Ni(Cp)* → Ni* + (Cp)*", "values": "as above"}, {"step": "cyclo[CCHCHCHCH]* → cyclo[CCCHCHCH]* + H*", "rev-vdW-DF2": [-0.51, 0.87, 5.7, 7.0, 7.9], "r²SCAN+rVV10": [-0.6, 0.93, 5.0, 6.5, 7.5], "optB88-vdW": [-0.53, 0.92, 5.1, 6.6, 7.6], "RPBE": [-0.54, 0.88, 5.5, 6.8, 7.8], "bonds_at_the_saddle": "C–H 1.49 Å", "log10_prefactor": 14.6}, {"step": "(Cp)* + H* → CpH*", "values": "as above"}, {"step": "CpH* → CpH(g)", "values": "as above"}, {"step": "2 H* → H2*", "times": "1/2", "values": "as above"}, {"step": "H2* → H2(g)", "times": "1/2", "values": "as above"}]}, "by_thermodynamics": {"about": "Each reactant's most favourable overall reaction by itself or with the film, whatever its rate, among the calculated solids and this network's gases, by rev-vdW-DF2's free energy at 300 °C.", "NiCp2": {"reaction": "21 NiSi(s) + NiCp2(g) → 11 Ni2Si(s) + 10 SiC(s) + 5 H2(g)", "electronic energy, and free energy at 200, 300 and 400 °C with each gas at 1 bar, in eV": {"rev-vdW-DF2": [-5.18, -7.86, -8.22, -8.56], "r²SCAN+rVV10": [-6.18, -8.87, -9.23, -9.57], "optB88-vdW": [-5.91, -8.59, -8.95, -9.29], "RPBE": [-2.12, -4.8, -5.16, -5.5]}, "agreement": "The functionals agree on the sign at 300 °C, where they differ by up to 4.07 eV, or 52% of its mean size."}, "SiH3CH3": {"reaction": "SiH3CH3(g) → SiC(s) + 3 H2(g)", "electronic energy, and free energy at 200, 300 and 400 °C with each gas at 1 bar, in eV": {"rev-vdW-DF2": [-0.01, -1.2, -1.38, -1.57], "r²SCAN+rVV10": [0.08, -1.11, -1.29, -1.48], "optB88-vdW": [0.03, -1.17, -1.35, -1.53], "RPBE": [0.6, -0.59, -0.77, -0.96]}, "agreement": "The functionals agree on the sign at 300 °C, where they differ by up to 0.61 eV, or 51% of its mean size."}}, "decomposition_in_the_gas": {"method": "Single points in Gaussian bases in our DFT code, on PBE0-D3(BJ) structures, for the single steps that a search with the learned potential OrbMol-v2 found likeliest. Saddles have transition-state theory's rates, and bonds that break without one a ceiling, from rejoining at every collision. The rates are for 10 Pa of the vapour in 100 Pa of N2, and are forward ones alone, so less is lost where the products rejoin. Surfaces, chains and routes of several steps aren't counted, and can be far faster. Against 5 measured rates of silanes' and aluminium alkyls' eliminations at high pressure, the rates were off by a mean factor of 18.1 in ωB97M-V, 19.8 in PBE0-D3(BJ) and 86.0 in r²SCAN-D4. As free-energy barriers, in ωB97M-V, 8 differences between them of over 0.2 eV (0.68 on average) were 29% off, and 100% had the right sign. So ωB97M-V missed our pass mark (tenfold, with differences under 50% off and 85% right in sign). No transition metal's rate was checked, nor the slowing at low pressure. These rates aren't in the simulation.", "NiCp2": {"fastest_at_400_°C": "NiCp2 → NiCp + Cp", "doubts": ["Some of these results are doubtful; see the notes after them."], "log10 of a ceiling on the calculated channels' forward rate per second at 200, 300 and 400 °C": {"ωB97M-V": [-16.3, -10.0, -5.5], "PBE0-D3(BJ)": [-17.3, -10.8, -6.2], "r²SCAN-D4": [-20.6, -13.5, -8.5], "ωB97M(2)": [-19.8, -12.8, -7.9], "CCSD(T)": [-20.6, -13.5, -8.5]}, "notes_on_the_results": {"doubts": ["ωB97M-V's energy of NiCp2 → NiCp + Cp is 38 kJ/mol below CCSD(T)'s 390 (both electronic), so the main value is unsure."]}}, "SiH3CH3": {"fastest_at_400_°C": "SiH3CH3 → SiHCH3 + H2", "doubts": ["This molecule is one of the check's. At 915 °C and high pressure, ωB97M-V's rate for single molecules is 1.8 times too slow."], "log10 of the calculated channels' forward rate per second at 200, 300 and 400 °C": {"ωB97M-V": [-14.1, -9.2, -5.7], "PBE0-D3(BJ)": [-12.9, -8.2, -4.9], "r²SCAN-D4": [-12.6, -7.9, -4.7], "ωB97M(2)": [-15.1, -10.0, -6.4], "CCSD(T)": [-14.6, -9.5, -6.0]}}}}, "simulated_growth": {"about": "Simulated every 25 °C. Growth is the metal's atoms a nm² in the last cycle, and counts from 0.15. It's unlimited, as in chemical vapour deposition, if it's over 30 or if a dose of the precursor by itself still deposits over a quarter as much after 200 to 1,900 s of it, on the shared steps, which lack any traps or routes that this cycle's add. That deposit may then still be changing, by tenfold or more. What one reactant deposits otherwise is named at about that share, and etching is a net loss of the metal. Such rates assume an endless supply of gas. Self-limited growth needn't be saturated, since the cycle may clear the residues that stop a reactant by itself. A window is where growth is self-limited, the metal's share of the deposit is within 9 at.% of the film's, the precursor doesn't go on depositing with its residues, and no foreign solid is named. One is named only if it's favoured at the end of every dose (in unlimited growth, of the precursor's), among the elements and the incomplete set of compounds, nearly all binary, that were calculated. The face also has to hold over one atom a nm² of each of its foreign elements, even if only in whole ligands, so a solid may be favoured within a window too. Of several, the one that gains most for each of its atoms is named, though another may be more stable. All four functionals put every checked deposition from a halide, a carbonyl or RuO4 too far uphill, by about half of its enthalpy's mean size, so a lack of growth, or etching, may be false even where they agree.", "doubt": "The precursor's carbon has no sink in the model's main runs, so any that stays shuts the face, and limits the growth by assumption. A lack of deposition by the precursor alone, or a window's upper end, is therefore no sign that it's stable. In the other limit, if its carbon can also become graphite with no barrier, which may be too easy, the precursor alone first goes on depositing at 525 °C in rev-vdW-DF2. Only bare C atoms and chains become graphite, so any other fragments can jam the face, and delay that by over 100 K.", "rev-vdW-DF2": {"outcomes": {"50 °C": "no growth of NiSi", "75 °C": "no growth of NiSi, with solid SiC favoured", "100 to 425 °C": "no growth of NiSi, with solid C favoured", "450 to 550 °C": "no growth of NiSi, with solid SiC favoured", "575 to 650 °C": "no growth of NiSi, with solid C favoured"}, "°C": [100, 150, 200, 250, 300, 350, 400], "Ni in a cycle": [0, 0, 0, 0, 0, 0, 0], "Si in a cycle": [0, 0, 0, 0.0064, 0.076, 0, 0], "Ni from the precursor alone, with no sink for its carbon": [0, 0, 0, 0, 0, 0, 0], "Ni from the precursor alone, if its residues can form solids, and its carbon graphite, with no barrier": [0, 0, 0, 0, 0, 0, 0], "C left in broken ligands by its first dose": [7.5, 24, 26, 24, 18, 14, 13], "at_400_°C_where_the_cycles_give_no_growth": {"left_on_each_nm2": {"Si*": 13, "cyclo[CCCHCHCH]*": 2.7, "C2*": 0.81}, "most_limiting_step": "The face is still slowly filling with C, of which the doses remove less than they bring."}}, "r²SCAN+rVV10": {"outcomes": {"50 to 100 °C": "no growth of NiSi", "125 °C": "no growth of NiSi, with solid SiC favoured", "150 to 375 °C": "no growth of NiSi, with solid C favoured", "400 to 650 °C": "no growth of NiSi, with solid SiC favoured"}, "°C": [100, 150, 200, 250, 300, 350, 400], "Ni in a cycle": [0, 0, 0, 0, 0, 0, 0], "Si in a cycle": [0, 0, 0, 0, 0.05, 0, 0], "Ni from the precursor alone, with no sink for its carbon": [0.013, 0, 0, 0, 0, 0, 0], "Ni from the precursor alone, if its residues can form solids, and its carbon graphite, with no barrier": [0.013, 0, 0, 0, 0, 0, 0], "C left in broken ligands by its first dose": [6.9, 17, 24, 21, 17, 13, 13], "at_400_°C_where_the_cycles_give_no_growth": {"left_on_each_nm2": {"Si*": 13, "cyclo[CCCHCHCH]*": 2.9, "C2*": 0.56}}}, "optB88-vdW": {"outcomes": {"50 to 75 °C": "no growth of NiSi", "100 to 400 °C": "no growth of NiSi, with solid C favoured", "425 to 650 °C": "no growth of NiSi, with solid SiC favoured"}, "°C": [100, 150, 200, 250, 300, 350, 400], "Ni in a cycle": [0, 0, 0, 0, 0.014, 0, 0], "Si in a cycle": [0, 0, 0, 0, 0.018, 0, 0], "Ni from the precursor alone, with no sink for its carbon": [0, 0, 0, 0, 0, 0, 0], "Ni from the precursor alone, if its residues can form solids, and its carbon graphite, with no barrier": [0, 0, 0, 0, 0, 0, 0], "still_changing_in_the_last_cycle": "650 °C", "C left in broken ligands by its first dose": [8.6, 26, 26, 24, 19, 14, 13], "at_400_°C_where_the_cycles_give_no_growth": {"left_on_each_nm2": {"Si*": 13, "cyclo[CCCHCHCH]*": 2.6, "C2*": 0.72}, "most_limiting_step": "The face is still slowly filling with C, of which the doses remove less than they bring."}}, "RPBE": {"outcomes": {"50 to 575 °C": "no growth of NiSi", "600 to 650 °C": "no growth of NiSi, with solid SiC favoured"}, "°C": [100, 150, 200, 250, 300, 350, 400], "Ni in a cycle": [0, 0, 0, 0.0057, 0.013, 0, 0], "Si in a cycle": [0, 0, 0, 0.0072, 0.015, 0.021, 0.052], "Ni from the precursor alone, with no sink for its carbon": [0, 0, 0, 0, 0, 0, 0], "Ni from the precursor alone, if its residues can form solids, and its carbon graphite, with no barrier": [0, 0, 0, 0, 0, 0, 0], "still_changing_in_the_last_cycle": "325, 425 and 500 °C", "C left in broken ligands by its first dose": [0, 0, 0, 0, 0, 0, 0], "at_400_°C_where_the_cycles_give_no_growth": {"left_on_each_nm2": {"Si*": 2.6, "C*": 0.09, "C2*": 0.075, "Ni*": 0.062}}}, "rev-vdW-DF2, if every adsorbate crowds every other": {"50 to 125 °C": "no growth of NiSi", "150 °C": "no growth of NiSi, with solid SiC favoured", "175 to 500 °C": "no growth of NiSi, with solid C favoured", "525 to 600 °C": "no growth of NiSi", "625 to 650 °C": "no growth of NiSi; the precursor by itself deposits more if its residues can form Ni3C (which is unstable to its elements at 300 °C, and so stands for an impure film)"}}, "one_simulated_cycle": {"about": "Cycle 100 of rev-vdW-DF2's simulation at 400 °C, on each nm². Only the largest amounts are given.", "doses": [{"dose": "NiCp2", "gases_given_off_less_taken_up": {}, "left_after_its_purge": {"Si*": 13, "cyclo[CCCHCHCH]*": 2.7, "C2*": 0.81}, "change_in_solids": {}}, {"dose": "SiH3CH3", "gases_given_off_less_taken_up": {}, "left_after_its_purge": {"Si*": 13, "cyclo[CCCHCHCH]*": 2.7, "C2*": 0.81}, "change_in_solids": {}}]}, "simulated_window_up_to_400_°C": {"rev-vdW-DF2": "none", "r²SCAN+rVV10": "none", "optB88-vdW": "none", "RPBE": "none", "agreement": "No functional has one.", "rev-vdW-DF2, if every adsorbate crowds every other": "none"}}